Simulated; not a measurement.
{"formula": "TiRh", "space_group": "P4/mmm", "property": "sound speeds, the Debye temperature, and rough estimates of the thermal conductivity", "method": {"name": "Christoffel's equation for sound, starting from the crystal as relaxed in BLYP", "program": "dft", "run_in": "BLYP", "by_quantity": ["Debye temperature, longitudinal speed of sound, transverse speed of sound: BLYP, from the elastic constants"], "in_general": "The elastic constants, from strained cells in the ground state's own method, give the speeds and the Debye temperature. Cahill's model gives the conductivity of a glass, and Slack's formula a rough one for the crystal, with no scattering calculated and the anharmonicity guessed from Poisson's ratio. In our test on 51 measured crystals, with r²SCAN's elastic constants, Slack's was typically off by a factor of 2.6, either way. The ground state's own program gives the stresses. Our own scripts fit the elastic constants to them, and apply the published formulas."}, "structure": {"cell": {"a": 3.002, "c": 3.456}, "sites": [["Ti", "1a", 0, 0, 0], ["Rh", "1d", 0.5, 0.5, 0.5]], "relaxed_in": "BLYP", "starting_structure": "a calculated one from the Materials Project"}, "values": {"longitudinal_sound_speed_of_a_polycrystal_in_km/s": 5.23, "shear_sound_speed_of_a_polycrystal_in_km/s": 2.13, "Debye_mean_of_the_sound_speeds_in_km/s": 2.41, "highest_sound_speed_in_any_direction_in_km/s": 5.34, "lowest_sound_speed_in_any_direction_in_km/s": 2.07, "acoustic_impedance_of_a_polycrystal_in_MRayl": 42.1, "Debye_temperature_from_the_elastic_constants_in_K": 287, "least_lattice_thermal_conductivity_at_300_K_by_Cahill's_model_in_W/(m_K)": 0.76, "lattice_thermal_conductivity_at_300_K_by_Slack's_formula_in_W/(m_K)": null}, "notes_on_the_results": {"notes": ["Sound, from the elastic constants by the DFT code's BLYP: in a polycrystal 5.23 km/s lengthwise and 2.13 in shear, from a bulk modulus of 172 GPa, a shear modulus of 36.3 GPa and a density of 8.04 g/cm³. Its acoustic impedance is 42.1 MRayl.", "The three waves' speeds in km/s are 5.23, 2.13 and 2.07 along a; 5.34, 2.07 and 2.07 along c. Over all directions they range from 2.07 to 5.34.", "Debye temperature: 287 K, from a mean speed of 2.41 km/s, which is over the single crystal's directions and weights the slowest waves most.", "Cahill's model gives 0.76 W/(m K) at 300 K for the conductivity that its lattice would have as a glass, which is roughly the least that it could have.", "In BLYP it is a metal, whose electrons carry and scatter heat, so Slack's estimate is left out."]}, "run_times": {"this_calculation": ["BLYP relaxation in a fixed cell for the elastic constants, 4 runs (2 atoms, 17,496 k-points, 1 step): 5 to 8 s each on 16 vCPUs (AMD EPYC), summing to 27 s."]}}